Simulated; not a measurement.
{"formula": "TiVSe4", "space_group": "P2/m", "property": "one free layer's structure and bands, and the energy to peel it off the crystal", "method": {"name": "r²SCAN+rVV10", "program": "dft", "known_error": "Layers with moments or a Hubbard U are all but untested against measurement, and in our tests of r²SCAN+rVV10 on others its exfoliation energies lay within the wide scatter of measurements for three crystals and 35% under the one measurement for a fourth, and of gapless layers only graphene has been compared, whose work function it put 0.3 eV too low."}, "notes": ["The layer's values leave out spin–orbit coupling.", "The free layer keeps the order of spins that it has within the crystal, and no other was tried.", "r²SCAN can give a metal moments that the real one lacks, so the layer's may be false, and so may the bands that it has with them.", "The shortest contact between the crystal's layers is Se–Se.", "The layer was relaxed with about 14 Å of vacuum between its images, keeping its symmetry, and wasn't tested for distortions or unstable vibrations. Its cell is converged to about 0.3% by its stress, with any steps made between relaxations in fixed cells.", "The space group and the ground state are the bulk crystal's, as are the sizes of the errors in the later notes, though their warnings about the method hold for the layer too.", "The remaining notes are on the crystal's structure and ground state.", "Without a U, r²SCAN+rVV10 can turn an insulating sulfide or selenide with moments into a metal, as r²SCAN did GaV₄S₈ in our tests, though most such metals had no gap in HSE06 either.", "r²SCAN+rVV10 can give a metal moments that are too large, or that the real one lacks, and can choose the wrong order."], "values": {"exfoliation_energy_meV_per_Å2": 22.5, "exfoliation_energy_meV_per_atom": 78, "layer_band_gap_eV": 0.0, "layer_states_at_fermi_level_per_eV_per_atom": 0.22, "layer_work_function_eV": 5.62, "layer_magnetic_order": "ferromagnetic", "layer_net_moment_μB_per_formula_unit": 1.21, "layer_thickness_between_outermost_nuclei_Å": 3.11, "layer_strain_when_freed_percent": {"least": -0.5, "greatest": -0.2}, "layer_spacing_in_the_crystal_Å": 6.09, "shortest_contact_between_layers_Å": 3.62}, "structure": {"free_layer": {"layer_group_in_its_standard_setting": "p2/m11", "cell": {"a": 3.456, "b": 5.998, "gamma": 90.0}, "columns": ["element", "x", "y", "height_Å", "moment_within_its_sphere_μB"], "atoms": [["Ti", 0.0, 0.0, 0.0, 0.1], ["V", 0.5, 0.5, 0.0, 1.31], ["Se", 0.5, 0.833, -1.554, -0.06], ["Se", 0.0, 0.3381, -1.531, -0.1], ["Se", 0.0, 0.6619, 1.531, -0.1], ["Se", 0.5, 0.167, 1.554, -0.06]], "relaxed_in": "r²SCAN+rVV10"}, "bulk_crystal": {"cell": {"a": 6.026, "b": 3.465, "c": 6.085, "beta": 90.24}, "sites": [["Ti", "1a", 0, 0, 0], ["V", "1e", 0.5, 0.5, 0], ["Se", "2m", 0.337, 0, 0.7498], ["Se", "2n", 0.1683, 0.5, 0.254]], "relaxed_in": "r²SCAN+rVV10", "starting_structure": "a calculated one from the Materials Project"}}, "ground_state": {"method": "r²SCAN+rVV10", "program": "dft", "energy_above_hull_meV_per_atom": 11, "magnetic_order": "ferromagnetic"}, "run_times": {"this_property": ["r²SCAN+rVV10 single point, 11 runs (6 atoms, spin-polarised): from 15 s (160 k-points, cell with vacuum) to 62 s (1,584 k-points) on 16 vCPUs (AMD EPYC), summing to 7.5 min.", "r²SCAN+rVV10 relaxation in a fixed cell, 4 runs (6 atoms, 144 k-points, spin-polarised, cell with vacuum, 4 steps): 14 to 20 s each on 16 vCPUs (AMD EPYC), summing to 72 s.", "r²SCAN+rVV10 single point with band energies (6 atoms, 160 k-points, bands at 183 k-points, spin-polarised, cell with vacuum): 29 s on 16 vCPUs (AMD EPYC).", "Together these used 2.4 vCPU-hours."]}}